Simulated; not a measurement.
{"formula": "ZnPdF6", "space_group": "R-3", "property": "point defect", "of": {"defect": "S on F's site"}, "method": {"name": "r²SCAN supercell at one k-point, searched from several starting structures in PBEsol, relaxed in VASP, given its energies by single points in our DFT code, corrected for its size, and set against HSE06's band edges", "program": "VASP 6.6.1 for the supercells' structures, with our DFT code for their energies, our DFT code for the band edges and the permittivity, our DFT code for the search for higher spins, and pydefect 0.10.1 for the correction", "known_error": "Twenty-four acceptors' levels were 0.26 eV from measured ones on average, and mostly too deep; formation energies were 0.5 eV off for Schottky and Frenkel pairs, nearly all in halides, and a like calculation of neutral oxygen vacancies was 0.8 eV off. All those tests but the oxygen vacancies' had VASP's energies for the supercells, and not our DFT code's. For those energies the cells weren't relaxed again in our DFT code, which would usually change the energies only slightly."}, "notes": ["Charges from +3 to −1 were calculated, in a supercell of 64 atoms whose images lie 9.9 Å apart. There, at one mean-value k-point, away from Γ, VASP relaxed 16 defect structures with PBEsol, and then, with r²SCAN, the best at each charge that the defect held. A relaxation stops, often at its first step in the second functional, once it is predicted to gain under 4 meV more in the first or 8 meV in the second, and that gain is counted. One that runs out of steps may have up to 50 meV left. The size correction (after Kumagai and Oba) uses a static permittivity of 6.0 to 7.0 by axis.", "F₂ is taken as no richer than at 1000 K and 1 bar, and all else is at 0 K.", "The remaining notes are on the crystal's structure and ground state.", "In our tests on compounds of Rh, Ir, Pd, Pt or Au with oxygen or a halogen, the gap in r²SCAN was typically 30 to 50% narrower than HSE06's, which may itself be too wide."], "values": {"host_band_gap_eV": 3.87, "stable_charges": [2, 1, 0], "further_charges_may_be_stable": true, "transition_levels": [{"charges": "+2/+1", "above_valence_band_eV": null, "below_conduction_band_eV": null}, {"charges": "+1/0", "above_valence_band_eV": 1.83, "below_conduction_band_eV": 2.03}], "formation_energy_with_fermi_level_at_valence_band_top_eV": {"+2": 3.11, "+1": null, "0": 6.31, "-1": 10.22}, "formation_energy_with_fermi_level_in_mid_gap_eV": 6.31, "growth_for_these_energies": {"favours_the_defect": "most", "chemical_potentials_from_elements_at_0_K_eV": {"S": -4.36, "F": -1.51}, "in_equilibrium_with": ["solid ZnF₂ from the Materials Project", "solid PdF₃ from our own calculations", "solid SF₆ from the Materials Project"]}, "unpaired_electrons": {"+2": 1, "+1": null, "0": 1}}, "structure": {"cell": {"a": 4.954, "c": 13.646}, "sites": [["Zn", "3a", 0, 0, 0], ["Pd", "3b", 0, 0, 0.5], ["F", "18f", 0.0102, 0.3594, 0.2485]], "relaxed_in": "r²SCAN", "starting_structure": "a measured one from the Crystallography Open Database"}, "ground_state": {"method": "r²SCAN", "program": "our DFT code", "energy_above_hull_meV_per_atom": 0, "magnetic_order": "none"}, "notes_on_the_results": {"notes": ["Aligned by the mean electrostatic potential, HSE06's valence-band top lies 1.31 eV below r²SCAN's, and its conduction-band bottom 0.46 eV above r²SCAN's, whose gap is 2.09 eV with the supercell's settings. Unless it is said below, a deep level stays put while those edges move, so its depth changes by that edge's shift.", "The formation energies and levels are from single points in our DFT code with r²SCAN, at the same k-point, on the structures that VASP relaxed: the perfect cell's and the defect's at charges of +3, +2, +1, 0 and −1. The elements' energies are our DFT code's too, as the chemical potentials are. The structures, the spins and the orbitals that decide which states count are VASP's. So are r²SCAN's own gap and band edges above.", "No negative state was found to be stable in the gap (though the crossing (0/−1) lies only 0.04 eV inside the conduction band).", "At a charge of 0, with one unpaired electron and 72% of the atoms' spin on one Pd, it has 1 F at 1.67 Å, where F had 1 Pd at 1.92 Å and 1 Zn at 2.01 Å (of which 1 Zn is now 2.39 Å away and 1 Pd is now 2.24 Å away), and lies 0.5 Å off the site, and one F atom has moved 0.9 Å towards the defect's site. At a charge of +1, with two unpaired electrons and 67% of the atoms' spin on one Pd and one S, it has 1 F at 1.59 Å, where F had 1 Pd at 1.92 Å and 1 Zn at 2.01 Å (of which 1 Zn is now 2.66 Å away and 1 Pd is now 2.20 Å away), and lies 0.5 Å off the site, and one F atom has moved 1.0 Å towards the defect's site. At a charge of +2, with one unpaired electron and 61% of the atoms' spin on one S, it has 1 F at 1.64 Å, where F had 1 Pd at 1.92 Å and 1 Zn at 2.01 Å (of which 1 Zn is now 2.72 Å away and 1 Pd is now 2.21 Å away), and lies 0.5 Å off the site, and one F atom has moved 1.0 Å towards the defect's site.", "At a charge of −1 it or the atoms near it can rearrange, but the best such structure that was found seems to miss being stable by 0.04 eV (which isn't settled) where it comes nearest: it has 1 Pd at 2.20 Å, 1 Zn at 2.26 Å and 1 F at 2.66 Å, where F had 1 Pd at 1.92 Å and 1 Zn at 2.01 Å, and lies 0.4 Å off the site.", "Where a closed shell's last filled and first empty orbitals lay close in energy and were at least partly localised, our DFT code relaxed it in r²SCAN both without spin and as a triplet. For the charge of +3, where they lay 0.11 eV apart, the triplet puts a hole into the valence band, and so isn't counted as a state of the defect; its total energy is 0.19 eV lower than the closed shell's. With the true, wider gap the defect might hold such a triplet, so the spin at +3 is unsure in r²SCAN. For the charge of −1, where they lay 0.23 eV apart, the triplet lies 0.32 eV higher than the closed shell once the spread carriers have moved with the band edges (0.14 eV lower before). So the spin at −1 is unsure in r²SCAN. No state with opposed spins and no net moment was sought.", "The spin isn't settled, since with no unpaired electrons the charge of +1 lies only about 0.04 eV higher than with two. Not every starting structure settled in the search for a distortion that traps a hole at a charge of −1, so a lower state at a charge of 0 may have been missed.", "This method gives each carrier all of its band edge's move from r²SCAN to HSE06, or none of it, though a carrier may really take a part. Carriers that several atoms near the defect share are given none, which may leave the calculated state too low at a charge of +3 and +1. So the energy at a charge of +3 turns on that, and isn't settled.", "The size correction reaches 1.6 eV, so the energy at a charge of +2 is less sure. Each charge's spin was chosen at a k-point that splits degenerate levels, and in PBEsol unless another came close there or a triplet was run as above, so a higher one may be the true one. Only the nearest neighbours are listed, so longer bonds may be left out. In such a compound of Pd, HSE06's gap may be too wide as well as too narrow, and the levels' depths err with it. The edges' error also passes into the formation energies of charged states, and of those with a shallow or localised carrier.", "At one or more charges, the potentials at the distant atoms, on which the correction for the supercell's size is aligned, disagree among themselves. So that correction is unusually uncertain there, and the values that it's likeliest to spoil aren't given.", "With two or more holes, this defect may have a lower structure than the search found, since the atoms around it can then bond or move in more ways than were tried. So the values that this is likeliest to change aren't given, and the others are for the structures that were found."]}, "run_times": {"this_property": ["Our DFT code, r²SCAN single point (8 atoms, 100 k-points): 5 s on 4 vCPUs (AMD EPYC).", "Our DFT code, HSE06 single point with band energies (8 atoms, 100 k-points, bands at 1 k-point): 22 s on 16 vCPUs (AMD EPYC).", "Our DFT code, r²SCAN single point with band energies (8 atoms, 6×6×6 k-mesh, bands at 4 k-points): 6 s on 4 vCPUs (AMD EPYC).", "Our DFT code, r²SCAN DFPT Γ-point phonons, permittivity and Born charges with their ground state (8 atoms, 196 k-points, further k-points of its own for the field's response): 17 s on 16 vCPUs (AMD EPYC).", "pydefect, finite-size charge corrections, 20 runs: 2 to 3 s each on 4 vCPUs (AMD EPYC), summing to 50 s.", "Our DFT code, r²SCAN relaxation of a supercell's atoms, to compare its spins, 4 runs (64 atoms, 1 k-point): from 73 s (2 steps) to 9.5 min (spin-polarised, 6 steps) on 4 vCPUs (Intel Xeon), summing to 19 min.", "Our DFT code, r²SCAN single point, 6 runs (64 atoms, 1 k-point): from 45 s (charged cell) to 1.7 min (spin-polarised) on 4 vCPUs (Intel Xeon), summing to 7.1 min.", "Its runs, timed or not, include those on the perfect crystal, and any on an element, but not those behind its hull of competing phases."]}}